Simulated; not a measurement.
{"formula": "RbKLiAlF6", "space_group": "R-3m", "property": "electric field gradients and quadrupole couplings", "method": {"name": "r²SCAN", "program": "dft", "known_error": "In our tests on 74 crystals, 83 quadrupole couplings of various elements lay typically 10% from the measured ones, and within 25% four times in five, though small ones can be far off."}, "notes": ["The gradients are for atoms at rest. Vzz is the tensor's principal value of largest size. A coupling is the size of eQVzz/h, for the isotope's tabulated quadrupole moment Q (Stone, IAEA, INDC(NDS)-0833, 2021). A site's number counts its element's sites in the structure's order.", "The remaining notes are on the crystal's structure and ground state.", "The gap of a halide in r²SCAN is typically 25 to 35% too narrow, by our tests."], "structure": {"cell": {"a": 5.693, "c": 27.683}, "sites": [["Rb", "6c", 0, 0, 0.2176], ["K", "6c", 0, 0, 0.3718], ["Li", "6c", 0, 0, 0.0963], ["Al", "3a", 0, 0, 0], ["Al", "3b", 0, 0, 0.5], ["F", "18h", 0.1467, 0.8533, 0.9611], ["F", "18h", 0.1518, 0.8482, 0.5378]], "relaxed_in": "r²SCAN", "starting_structure": "a calculated one from the Open Quantum Materials Database"}, "values": {"sites": {"Rb": {"Vzz_1e21_V_per_m2": 1.34, "asymmetry": 0.0, "isotope": "87Rb", "quadrupole_coupling_size_MHz": 4.31, "highest_NQR_line_MHz": 2.16}, "K": {"Vzz_1e21_V_per_m2": 0.143, "asymmetry": 0.0, "isotope": "39K", "quadrupole_coupling_size_MHz": 0.209, "highest_NQR_line_MHz": 0.104}, "Li": {"Vzz_1e21_V_per_m2": 0.058, "asymmetry": 0.0, "isotope": "7Li", "quadrupole_coupling_size_MHz": 0.056, "highest_NQR_line_MHz": 0.028}, "Al1": {"Vzz_1e21_V_per_m2": -0.35, "asymmetry": 0.0, "Vzz_axis": "along c", "isotope": "27Al", "quadrupole_coupling_size_MHz": 1.25, "highest_NQR_line_MHz": 0.375}, "Al2": {"Vzz_1e21_V_per_m2": 0.141, "asymmetry": 0.0, "Vzz_axis": "along c", "isotope": "27Al", "quadrupole_coupling_size_MHz": 0.501, "highest_NQR_line_MHz": 0.15}, "F1": {"Vzz_1e21_V_per_m2": 4.99, "asymmetry": 0.3}, "F2": {"Vzz_1e21_V_per_m2": 7.22, "asymmetry": 0.07}}}, "ground_state": {"method": "r²SCAN", "program": "dft", "energy_above_hull_meV_per_atom": 4, "magnetic_order": "none"}, "notes_on_the_results": {"notes": ["By Löwdin's projections, Al1's p orbital along the axis of Vzz holds 0.41 electrons, and the two across it 0.40 each on average; Al2's p orbital along the axis of Vzz holds 0.39 electrons, and the two across it 0.39 each on average. These counts move charge from anions to cations, so they compare only between sites with like neighbours, and to about 0.03 electron. In our tests an imbalance of under 0.2 electron followed the gradient poorly."]}, "run_times": {"this_property": ["r²SCAN single point with electric field gradients (20 atoms, 196 k-points): 21 s on 4 vCPUs (Intel Xeon).", "r²SCAN single point (20 atoms, 196 k-points): 30 s on 4 vCPUs (Intel Xeon).", "Together these used 3.4 vCPU-minutes."]}}